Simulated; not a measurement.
{"series": "Guests making the same hops into vacancies of amorphous WN, in which only the guest changes", "guest": "Be", "host": "amorphous WN", "what": "One Be atom on a site of W, hopping into a vacancy of that site's element beside it. A real glass needn't diffuse by vacancies, which can close up, above all when it's warm.", "method": "Plane-wave PAW DFT in our DFT code, in neutral cells at the host's own lattice, with a Gaussian smearing of 0.1 eV and no vibrational terms. r²SCAN relaxed the atoms to about 0.025 eV/Å, and ran climbing-image elastic bands to 0.06, at the one k-point (¼, ¼, ¼) and without the program's default test that a top has only one unstable direction. Its energies are single points with a search for lower electronic states, on a shifted 2×2×2 mesh, with a smooth cutoff centred on 510 eV, and are extrapolated to no smearing. PBEsol and RPBE have the same structures, scaled to the host's volume in that functional, with no relaxation or search of their own, so a very low barrier can come out negative. They start from r²SCAN's state, or for a foreign guest from V to Ni afresh, with a moment on it.", "search": "The learned potential PET-MAD-S 1.6 tried 24 random vacancies, each with up to three of its nearest like atoms. 24 stayed open at both ends of a hop with a barrier, and each took its easiest such hop. r²SCAN ran 12 of them for the host's own atom, and these are among those that it confirmed. So they aren't a fair sample of all its sites, and probably favour that atom over a guest. A guest starts from that atom's band. The potential also relaxed three bowed paths for it, and r²SCAN ran the lowest that went another way, if that was about as low. Other neighbours' hops, and the vacancy's way back round the guest, weren't tried.", "definitions": "The substitution energy is that of exchanging a host atom for the guest, with both elements as reservoirs. It and the binding count from any lower state to which the host relaxed once its atom was put back (host_settled_by_eV). A vacancy's formation energy is against its own element too. The binding is positive where the guest makes the vacancy cheaper to form. The barrier is the path's top over its start. The activation over the host's own atom is the guest's barrier, less that atom's on the same hop and less the binding. An element's reference is its crystal, relaxed in each functional: hexagonal close-packed Be; body-centred cubic W. A rate is (kT/h) exp(−barrier/kT), with that prefactor assumed, for a guest that is already at the start. It ignores the hop back, and so is no rate of diffusion. Neighbours lie within 0.45 Å of the sum of the two covalent radii. Charges and volumes are Bader's, and are null where the program warned of unstable basins at or beside the guest, and for Be, whose charges proved erratic. Moments are Hirshfeld's, and in a host that is otherwise no magnet a small one on the cell alone may be an artefact. atoms_near lists those within 3.6 Å of the guest, by their x, y and z from it in Å. band is at the one k-point, and gives each image's distance of the guest from its start in Å, and its energy in eV. Of the other bands, an unfinished one was usually stopped as too high, so its top is no saddle, and one to no well ends under 0.05 eV below its top. band's_warnings are the program's own codes. estimated_change_at_a_relaxed_volume_eV comes from the pressures and the bulk modulus, and isn't included in any value.", "lab_check": "This sort of host hasn't been checked. In metallic glasses, changes between guests in the main method's mean activation over the host's own atom missed those in measured activation energies of diffusion by 105% of their size.", "known_errors": "Sites differ, and one guest's barriers in one host scatter by a median 60% of their mean. A missed path leaves a barrier too high. Twice as many bowed paths from another seed moved 48 barriers by a mean of 0.000 eV (0.0% of their mean size). Going from the one k-point to the mesh moved 1309 barriers of voids and vacancies by a mean of 0.05 eV (5% of their mean size), and a 3×3×3 mesh then moved 16 voids' barriers by a mean of 0.02 eV (1% of their mean size). VASP's r²SCAN, on the same structures, differed from 23 barriers by a mean of 0.005 eV (0.5% of their mean size). The test of a top's order left 13 voids' barriers unchanged, 12 of them in metallic glasses. Three more, in trial cells of nitrides, gave no comparison, as the repeat found a lower start. No larger cell was tried.", "the_host": {"cells": "3 periodic cells with no surface, chosen from four or five for a low energy and no strong Bragg peak, though so small a cell can be partly ordered or demixed. Learned potentials quenched them from the melt (NEP89, under 1 GPa, at about 200 and 500 K/ps; PET-MAD-S 1.6 at about 300 K/ps), with springs to keep hot anions from pairing. The learned PET-MAD-S 1.6 annealed each briefly and kept whichever of 360 or more local disturbances, swaps of unlike atoms among them, lowered it, and r²SCAN relaxed it to about zero stress. Such a glass can still settle further, and a deposited film can be more porous, less pure or crystalline.", "atoms_in_a_cell": {"N": 56, "W": 56}, "in_r²SCAN_without_spin": {"density_g_cm3": 14.01, "one_cell's_rough_bulk_modulus_GPa": 280, "states_at_the_Fermi_level_per_eV_and_atom": 0.3, "mean_Bader_charges_e": {"N": -1.47, "W": 1.47}}}, "over_the_hops": {"on_W_sites": {"substitution_energy_eV": {"count": 4, "mean": {"r²SCAN": -0.54, "PBEsol": -0.13, "RPBE": -0.53}, "r²SCAN's_range": [-1.11, -0.14], "r²SCAN's_standard_error": 0.21, "methods'_agreement_beyond_0.05_eV": {"on_each_member's_sign": {"agree": 2, "disagree": 2}, "on_each_pair's_order": {"agree": 5, "disagree": 0, "too_close_to_tell": 1}}}, "binding_to_the_vacancy_eV": {"count": 1, "mean": {"r²SCAN": 1.04, "PBEsol": 1.09, "RPBE": 0.89}, "methods'_agreement_beyond_0.05_eV": {"on_each_member's_sign": {"agree": 1, "disagree": 0}}}, "barrier_eV": {"count": 1, "mean": {"r²SCAN": 0.34, "PBEsol": 0.29, "RPBE": 0.41}, "methods'_agreement_beyond_0.05_eV": {"on_each_member's_sign": {"agree": 1, "disagree": 0}}}, "activation_over_the_host's_own_atom_eV": null}}, "hops": [{"hop": 1, "cell": 1, "between_sites_of": "W", "no_barrier": "From both sites the guest relaxed to within 1 Å of one place, so it makes no hop between them.", "no_binding": "The guest's places with and without the vacancy are 1.2 Å apart, so the difference between two sites might count as binding.", "doubts": ["At the start, the guest lies over 1 Å from its place in the hop of the host's own atom."], "substitution_energy_eV": {"r²SCAN": -0.36, "PBEsol": 0.08, "RPBE": -0.29}, "barrier_of_the_host's_own_atom_eV": {"r²SCAN": 0.86, "PBEsol": 0.86, "RPBE": 0.79}, "vacancy's_formation_energy_with_no_guest_eV": {"PBEsol": 2.28, "RPBE": 1.37}, "in_r²SCAN": {"with_no_vacancy": {"distance_from_the_site_Å": 1.0, "neighbours": {"N": {"count": 3, "shortest_Å": 1.63, "mean_Å": 1.67}, "W": {"count": 3, "shortest_Å": 2.45, "mean_Å": 2.6}}, "charge_e": null, "moment_μB": 0.0}, "at_the_start": {"neighbours": {"N": {"count": 3, "shortest_Å": 1.64, "mean_Å": 1.66}, "W": {"count": 3, "shortest_Å": 2.67, "mean_Å": 2.84}}, "charge_e": null, "moment_μB": 0.0, "atoms_near": "N -0.71 -0.45 -1.40; N -1.05 -0.04 1.28; N 1.31 0.93 -0.52; N -1.11 2.12 -0.60; W 0.24 1.65 -2.08; W -2.49 0.58 -1.35; N 2.40 -1.44 0.76; W -0.60 -1.19 2.63; W 3.05 0.43 0.04; W -2.17 1.98 1.15; N -0.87 -3.08 -0.34; W 2.07 -0.42 2.51; N 0.57 0.67 3.23; W 0.56 -1.56 -2.92; W -1.98 -2.12 -1.73; N 1.03 0.28 -3.40"}}}, {"hop": 2, "cell": 1, "between_sites_of": "W", "no_barrier": "From both sites the guest relaxed to within 1 Å of one place, so it makes no hop between them.", "left_the_site": "With no vacancy beside it, the guest slid 1.0 Å off the site.", "no_binding": "The guest's places with and without the vacancy are 2.3 Å apart, so the difference between two sites would count as binding.", "doubts": ["At the start, the guest lies over 1 Å from its place in the hop of the host's own atom."], "substitution_energy_eV": {"r²SCAN": -0.14, "PBEsol": 0.2, "RPBE": -0.29}, "barrier_of_the_host's_own_atom_eV": {"r²SCAN": 0.85, "PBEsol": 0.78, "RPBE": 0.73}, "vacancy's_formation_energy_with_no_guest_eV": {"r²SCAN": 1.59, "PBEsol": 1.97, "RPBE": 1.27}, "in_r²SCAN": {"with_no_vacancy": {"distance_from_the_site_Å": 1.0, "neighbours": {"N": {"count": 2, "shortest_Å": 1.56, "mean_Å": 1.56}, "W": {"count": 3, "shortest_Å": 2.54, "mean_Å": 2.63}}, "charge_e": null, "moment_μB": 0.0}, "at_the_start": {"neighbours": {"N": {"count": 4, "shortest_Å": 1.68, "mean_Å": 1.75}, "W": {"count": 2, "shortest_Å": 2.73, "mean_Å": 2.82}}, "charge_e": null, "moment_μB": 0.0, "atoms_near": "N 0.85 -0.24 1.43; N -1.05 1.42 -0.12; N 0.87 -0.46 -1.47; N -1.13 -1.37 -0.09; W 0.87 -2.22 1.32; W -0.61 -1.55 -2.38; W 0.74 0.96 -2.83; W 0.04 0.02 3.17; W -2.92 -0.96 -1.02; N -0.75 -1.81 2.58; W -2.42 -1.41 1.63; W 1.58 -2.54 -1.30; W -2.26 1.52 -1.85; W -2.79 1.31 1.18; N -1.21 1.47 2.71; W -1.15 3.36 -0.01"}}}, {"hop": 3, "cell": 2, "between_sites_of": "W", "no_binding": "The guest's places with and without the vacancy are 1.3 Å apart, so the difference between two sites might count as binding.", "doubts": ["At the start, the guest lies over 1 Å from its place in the hop of the host's own atom."], "barrier_eV": {"r²SCAN": 0.34, "PBEsol": 0.29, "RPBE": 0.41}, "end_over_start_eV": {"r²SCAN": -0.13, "PBEsol": -0.16, "RPBE": -0.08}, "substitution_energy_eV": {"r²SCAN": -1.11, "PBEsol": -0.65, "RPBE": -0.94}, "barrier_of_the_host's_own_atom_eV": {"r²SCAN": 1.75, "PBEsol": 1.77, "RPBE": 1.7}, "vacancy's_formation_energy_with_no_guest_eV": {"r²SCAN": 1.21, "PBEsol": 1.61, "RPBE": 0.85}, "log10_of_the_hop's_rate_per_s": {"100 °C": {"r²SCAN": 8.2, "PBEsol": 8.9, "RPBE": 7.3, "spread": 1.6}, "400 °C": {"r²SCAN": 10.6, "PBEsol": 10.9, "RPBE": 10.1, "spread": 0.8}}, "in_r²SCAN": {"with_no_vacancy": {"distance_from_the_site_Å": 1.0, "neighbours": {"N": {"count": 3, "shortest_Å": 1.67, "mean_Å": 1.68}, "W": {"count": 4, "shortest_Å": 2.69, "mean_Å": 2.86}}, "charge_e": null, "moment_μB": 0.0}, "at_the_start": {"neighbours": {"N": {"count": 3, "shortest_Å": 1.61, "mean_Å": 1.66}, "W": {"count": 3, "shortest_Å": 2.7, "mean_Å": 2.88}}, "charge_e": null, "moment_μB": 0.0, "atoms_near": "N -1.58 -0.20 0.27; N 0.75 1.45 -0.22; N 1.35 -0.99 0.35; W 2.60 0.71 0.17; N -0.46 1.23 2.59; W 0.27 2.57 1.40; W 1.26 -2.59 -0.87; N -0.30 0.14 -3.14; N 0.09 -2.04 2.44; W -2.93 -1.13 0.80; W 1.87 -1.35 2.40; N -0.25 -3.52 -0.26; W 0.45 -1.73 -3.08"}, "at_the_top": {"neighbours": {"N": {"count": 2, "shortest_Å": 1.63, "mean_Å": 1.64}, "W": {"count": 1, "shortest_Å": 2.93, "mean_Å": 2.93}}, "charge_e": null, "moment_μB": 0.0, "atoms_near": "N -1.40 -0.32 0.78; N 0.93 1.31 0.37; N -0.18 0.07 -2.15; N 1.60 -1.15 0.96; W 2.76 0.56 0.82; W 1.44 -2.68 -0.24; W 0.62 -1.82 -2.41; W 0.47 2.41 2.02; N -1.95 2.61 -0.35; W -2.70 -1.25 1.45; N -0.27 1.10 3.23; W 1.86 2.73 -1.05; N 2.42 -0.92 -2.37; W 0.71 1.47 -3.18; N -2.52 -2.53 -0.05; N -1.49 -2.01 -2.56"}, "moving_most_across_the_top": "the guest", "at_the_end": {"neighbours": {"N": {"count": 3, "shortest_Å": 1.61, "mean_Å": 1.66}, "W": {"count": 1, "shortest_Å": 2.74, "mean_Å": 2.74}}, "charge_e": null, "moment_μB": 0.0}, "jump_Å": 1.73, "neighbours_left_behind": 3, "other_atoms_that_moved_over_1_Å": [], "band": [[0.0, 0.0], [0.0, 0.02], [0.1, 0.04], [0.4, 0.24], [0.7, 0.41], [1.0, 0.26], [1.3, 0.18], [1.6, 0.11], [1.7, 0.03], [1.7, -0.03]], "moved_with_spin": false, "rise_in_the_cell's_pressure_from_start_to_top_GPa": -0.92, "estimated_change_at_a_relaxed_volume_eV": {"barrier": -0.04}}}, {"hop": 4, "cell": 3, "between_sites_of": "W", "no_barrier": "From both sites the guest relaxed to within 1 Å of one place, so it makes no hop between them.", "doubts": ["At the start, the guest lies over 1 Å from its place in the hop of the host's own atom."], "substitution_energy_eV": {"r²SCAN": -0.57, "PBEsol": -0.14, "RPBE": -0.58}, "binding_to_the_vacancy_eV": {"r²SCAN": 1.04, "PBEsol": 1.09, "RPBE": 0.89}, "barrier_of_the_host's_own_atom_eV": {"r²SCAN": 1.4, "PBEsol": 1.37, "RPBE": 1.48}, "vacancy's_formation_energy_with_no_guest_eV": {"r²SCAN": 0.33, "PBEsol": 0.96, "RPBE": -0.12}, "in_r²SCAN": {"with_no_vacancy": {"distance_from_the_site_Å": 1.0, "neighbours": {"N": {"count": 3, "shortest_Å": 1.6, "mean_Å": 1.63}, "W": {"count": 3, "shortest_Å": 2.49, "mean_Å": 2.68}}, "charge_e": null, "moment_μB": 0.0}, "at_the_start": {"neighbours": {"N": {"count": 3, "shortest_Å": 1.63, "mean_Å": 1.63}, "W": {"count": 1, "shortest_Å": 3.01, "mean_Å": 3.01}}, "charge_e": null, "moment_μB": 0.0, "atoms_near": "N 1.10 -0.49 -1.09; N 0.59 1.07 1.09; N -1.59 -0.19 -0.37; N 1.28 -1.38 2.10; W 0.91 2.87 0.04; N -1.53 -2.10 1.64; N -1.21 2.86 -0.04; W 2.37 0.33 2.01; W -2.62 1.50 -0.87; W 0.58 -1.40 -2.76; W -2.09 -1.06 -2.13; W 2.99 -0.28 -1.34; N -0.77 -2.68 -1.86; W -0.01 1.76 2.86; N 0.43 2.43 -2.28; W -3.08 -0.88 1.02; N 1.15 -3.27 0.22"}}}], "run_times": ["r²SCAN relaxations and elastic bands in our DFT code, for a hop into a vacancy, 4 runs (111 atoms): 33 to 55 s each on one H200.", "searches for lower electronic states, and single points in r²SCAN, PBEsol and RPBE, in our DFT code, 5 runs (111 to 112 atoms): 30 to 101 s each on one H200.", "a search for paths on the learned potential PET-MAD-S 1.6, 4 runs (111 atoms): 80 to 482 s each on 4 vCPUs (AMD EPYC).", "r²SCAN relaxations and elastic bands in our DFT code, for a hop into a vacancy, 4 runs (111 atoms): 20 to 51 s each on one H100.", "searches for lower electronic states, and single points in r²SCAN, PBEsol and RPBE, in our DFT code, 11 runs (111 to 112 atoms): 30 to 75 s each on one H100.", "r²SCAN relaxations in our DFT code, of a guest on the host's site, 4 runs (112 atoms): 203 to 408 s each on 8 vCPUs (AMD EPYC, AMD EPYC 9755, Intel Xeon).", "r²SCAN relaxation of an element's crystal in our DFT code, 2 runs (1 to 2 atoms): 7 to 9 s each on 8 vCPUs (AMD EPYC).", "PBEsol relaxation of an element's crystal in our DFT code, 2 runs (1 to 2 atoms): 6 to 7 s each on 8 vCPUs (AMD EPYC).", "RPBE relaxation of an element's crystal in our DFT code, 2 runs (1 to 2 atoms): 6 to 8 s each on 8 vCPUs (AMD EPYC)."]}